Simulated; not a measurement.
{"step": "Ti(HCl)CpN* → TiCpN* + HCl*", "abbreviations": {"Cp": "cyclopentadienyl, C5H5"}, "face": "TiN(100)", "about": "Part of a network of reactions for the thermal atomic layer deposition of TiN on itself. The slab was cut from the crystal at rev-vdW-DF2's lattice (a = 4.230 Å), and is 6.4 Å thick, with its lowest 50% of atoms held and N and Ti outermost. In rev-vdW-DF2 it had the lowest surface energy of 6 endings with the film's own formula, of 6 low-index faces that aren't polar, each in its smallest cell. In rev-vdW-DF2's tests of this slab with Cl, CO and an adatom, a finer k-mesh than the energies' moved an energy of adsorption by up to 0.03 eV (1.4%), a wider cell (where the site was the same) by 0.010 eV (0.5%), and more held layers by 0.12 eV (6.2%), where the percentages are of those energies' mean size. Its low work function can bring the program's warning of density in the vacuum, but 7.5 Å more vacuum moved the energies of NH₃, NH₂ and Br by under 0.001 eV (0.1% of their binding). Vibrations are taken on a rigid slab, so by the reduced mass the stretch of a bond to one of its N, other than H's, can be a quarter or more too low.", "method": "Plane-wave PAW DFT in our DFT code. rev-vdW-DF2 made the structures and vibrations, from starts that learned potentials proposed, and r²SCAN+rVV10, optB88-vdW and RPBE are single points on those structures. optB88-vdW is close kin to rev-vdW-DF2, so their agreement shows little, and RPBE has no dispersion, so it binds large fragments too weakly. A star marks what is adsorbed. Each fragment is alone in its cell on a clean face, where a film that grows is crowded and rough. Energies are electronic, with no zero-point energy unless they say so. The slab is Ti48N48, with its lowest 48 atoms held, in a cell of 1.07 nm² by 27.5 Å, with a dipole correction. Its k-mesh is 2×2 shifted for structures and 3×3 for energies, which are extrapolated from a Gaussian smearing of 0.2 eV. Each energy had a search for lower electronic states. rev-vdW-DF2's also tested for a magnet, and the other methods have spin only where it found one. Reactants and products are each at their lowest found, and apart, from runs that aren't among those timed here.", "search": "The learned potential PET-MAD began 36 scans and 80 guesses with the bonds half made, and refined the lowest. Another learned potential climbed from 32 copies of the lowest tops.", "known_errors": ["Against 9 binding energies of H, O and small molecules on Ru, Rh and Ir, derived from measurements, the mean absolute error was 0.33 eV (29% of the mean size) in rev-vdW-DF2, 0.49 (43%) in r²SCAN+rVV10, 0.33 (29%) in optB88-vdW and 0.29 (25%) in RPBE. In rev-vdW-DF2, all of them were too strong. RPBE's error is mostly that of NH₃ and two alkanes, which it binds too weakly or not at all. In rev-vdW-DF2, 7 differences between them of over 0.2 eV (0.61 on average) were 25% off, and 100% had the right sign. So rev-vdW-DF2 missed our pass mark (0.2 eV and 25%, with differences under 50% off and 85% right in sign). Trends between faces are barely tested. No measured case had a halogen, a precursor or a large ligand, or was on Mo or a compound.", "In all 26 whole reactions that were checked against tabulated enthalpies (of metal halides, carbonyls and RuO₄), all four methods put the way from the gaseous precursor to the film too far uphill, by a mean 1.6 to 1.9 eV a molecule (47% to 57% of the mean size). Their spread doesn't show this error, and how it's shared among the steps is unknown.", "A random 162 steps were searched again on PET-MAD alone, about three times as hard and from another seed. In rev-vdW-DF2 its top was over 0.1 eV lower (about 14% of a typical barrier) in 24, and that much higher in 11. Only 10 of the lower ones were converged saddles that lead to the products, and those were at most 0.5 eV lower.", "As a test of the program alone, VASP made r²SCAN+rVV10 single points on the same structures for 1099 steps of smaller fragments without spin. Its barriers differed from our DFT code's by a mean 0.004 eV (0.6% of their mean size), and by at most 0.03."], "outcome": "Its barrier is unknown, which doesn't show that the step is slow. DFT converged no saddle on the lowest proposed path, and gave no sound estimate of its top.", "notes": ["HCl* has no energy, as it relaxed to Cl* + H*."], "run_times": ["a search for a fragment's poses with the learned potential PET-MAD (110 atoms): 1,494 s on 16 vCPUs (Intel Xeon).", "a search for a step's saddles with the learned potential PET-MAD (110 atoms): 4,181 s on 16 vCPUs (Intel Xeon).", "rev-vdW-DF2 search for a saddle and its ends in our DFT code, with the learned potential PET-MAD choosing the steps (110 atoms): 2,390 s on 16 vCPUs (AMD EPYC).", "rev-vdW-DF2 relaxation of a slab in our DFT code (96 atoms): 72 s on 16 vCPUs (Intel Xeon).", "rev-vdW-DF2 single point on a slab in our DFT code, with a search for lower electronic states, 2 runs (96 atoms): 53 to 339 s each on 16 vCPUs (AMD EPYC, Intel Xeon).", "r²SCAN+rVV10 single point on a slab in our DFT code, with a search for lower electronic states (96 atoms): 141 s on 16 vCPUs (AMD EPYC).", "optB88-vdW single point on a slab in our DFT code, with a search for lower electronic states (96 atoms): 53 s on 16 vCPUs (AMD EPYC).", "RPBE single point on a slab in our DFT code, with a search for lower electronic states (96 atoms): 125 s on 16 vCPUs (Intel Xeon).", "searches for saddles and their ends with a learned potential, and not DFT (110 atoms): 51 s on one shared H100.", "rev-vdW-DF2 relaxation of a held top in our DFT code, with the learned potential PET-MAD choosing the steps (110 atoms): 357 s on 16 vCPUs (AMD EPYC)."]}